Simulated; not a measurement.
{"formula": "LiAuIn2Se4", "space_group": "I-42m", "property": "refractive index and optical absorption", "method": {"name": "r²SCAN+rVV10 by independent particles, moved to HSE06's gap, without excitons, local fields, phonons or spin–orbit coupling", "program": "dft", "known_error": "In our tests on 54 crystals with direct gaps over 1.2 eV, it missed the refractive index measured below the gap by 3% on average, while Abbe numbers were about a quarter too high, and absorption near the edge was often only half the measured."}, "notes": ["If p, d or f levels of Au form a band edge, spin–orbit coupling mixes them, which can shrink the spread between polarisations.", "The onsets share the error of HSE06's gap. In our tests on 150 semiconductors to which it gave 1 to 4 eV, HSE06 missed the measured gap by 0.3 eV on average, and was up to about 1 eV too narrow in ionic ones."], "caution": "Some of these results are doubtful; see the notes after them.", "structure": {"cell": {"a": 5.876, "c": 12.187}, "sites": [["Li", "2a", 0, 0, 0], ["Au", "2b", 0, 0, 0.5], ["In", "4d", 0, 0.5, 0.25], ["Se", "8i", 0.2422, 0.2422, 0.1214]], "relaxed_in": "r²SCAN+rVV10", "starting_structure": "a calculated one from the Alexandria database"}, "values": {"refractive_index_at_long_wavelengths": 2.7, "electronic_permittivity": 7.29, "refractive_index_at_589_nm": 2.92, "refractive_index_at_589_nm_by_polarisation": {"across c": 2.85, "along c": 3.05}, "birefringence_at_long_wavelengths": 0.091, "birefringence_at_589_nm": 0.206, "abbe_number": null, "onset_of_direct_absorption_at_1_per_μm_eV": 1.19, "onset_above_band_gap_eV": 0.05, "onset_of_direct_absorption_at_10_per_μm_eV": 2.38, "direct_absorption_at_589_nm_per_μm": 7.2, "efficiency_of_an_ideal_solar_cell_0.5_μm_thick_by_direct_absorption_percent": 31.3}, "ground_state": {"method": "r²SCAN+rVV10", "program": "dft", "energy_above_hull_meV_per_atom": 63, "magnetic_order": "none"}, "notes_on_the_results": {"notes": ["Every transition is moved up by 0.52 eV, which makes the least direct gap 1.14 eV, as in HSE06. That is also its band gap.", "The transition across r²SCAN+rVV10's least direct gap, at Γ, is allowed: its Kane energy 2|p|²/m is 2.80 eV, as a mean over polarisations (4.2 across c and 0.00 along c). That is summed over the 2 transitions within about 0.03 eV of the lowest. Another strong transition lies only 0.14 eV higher, and isn't counted.", "Some polarisation reaches 1 per μm at 1.16 eV, and at 1.29 eV all of them do, a spread of 0.13 eV. By axis, it is first reached at 1.16 eV across c and 1.29 eV along c.", "Up to 8 eV, the mean ε₂, smoothed by 0.1 eV, has peaks of 4.1 at 2.9 eV, 7.6 at 4.4 eV and 8.5 at 7.1 eV.", "Light of 589 nm lies above the direct gap, so the index there is the real part of a complex one, which we haven't tested and which can change fast with the wavelength. The mean index rises by 0.1517 from 656 to 486 nm, for an Abbe number of 12.6, which doesn't count, since the crystal absorbs at or near those wavelengths.", "Sunlight (AM1.5G) offers 42.9 mA/cm² above the band gap of 1.14 eV, of which a film 500 nm thick on a mirror, with no reflection at its front, absorbs 40.1. With only the radiative loss of a perfect absorber with that gap, a film's efficiency would be 31.3%.", "Spin–orbit coupling, which is left out, narrows the least direct gap by 0.08 eV, and may move the onsets by as much.", "The remaining notes are on the crystal's structure and ground state.", "At its size, the gap in r²SCAN+rVV10 is typically 20 to 40% too narrow, by our tests, and can be under half the real one."]}, "run_times": {"this_property": ["HSE06 single point with band energies (8 atoms, 75 k-points, bands at 3 k-points): 27 s on 16 vCPUs (Intel Xeon).", "r²SCAN+rVV10 single point with independent-particle optics (8 atoms, 147 k-points, 95 bands, k·p interpolation between the k-points): 69 s on 4 vCPUs (Intel Xeon).", "r²SCAN+rVV10 single point with independent-particle optics (8 atoms, 147 k-points, 1 k-point for the optics, 13 empty bands): 45 s on 4 vCPUs (Intel Xeon).", "Together these used 15 vCPU-minutes."]}}